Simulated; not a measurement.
{"material": "amorphous Al₁O₀.₆N₀.₆ on Si", "family": "amorphous insulators on silicon, germanium and other cubic channels", "design": {"channel": "Si", "host": "Al", "guest": null, "share": 0.1, "nitrogen": 0.5}, "what": "one periodic stack of amorphous Al₁O₀.₆N₀.₆ and Si(001), with two interfaces", "formula": "Al71N49O49Si88", "method": "A stack is periodic, with two abrupt interfaces on Si(001), and has no native oxide, interlayer, hydrogen or fixed charge. The insulator has just enough extra anions to take the electrons of the faces' cut bonds. The insulator was melted and quenched between the faces by the learned potential PET-MAD, with every mass set to 25 u, under restraints that keep the channel whole, its back bonds free of anions, the anions apart and the film unpolarised. Then r²SCAN relaxed it for up to about eight steps at one k-point, with the channel's inner planes held, and lined up the two sides by the potentials at their atoms. The insulator's edges are medians over 6 cells of the glass alone, which PET-MAD quenched and r²SCAN relaxed. They are from PBE0 with 1/ε∞ of exact exchange, in one snapshot of PET-MAD's zero-point and 300 K vibrations. The channel's edges are HSE06's at r²SCAN's lattice, with the valence edge raised as spin–orbit coupling raises r²SCAN's. The code is our DFT code, but for the channel's lattice and spin–orbit shift and the glass's ε∞, which are VASP's.", "check_against_measurements": {"summary": "This method failed its check, against internal photoemission from one group on 12 channels and photoemission from seven groups on silicon. Between channels, a change in the insulator's conduction edge over the channel's valence edge was 0.68 eV off (root mean square), where 0.5 was allowed and predicting no change gives 0.70. A change of insulator was 0.69 eV off for electrons, against 0.64, and 0.87 for holes, against 0.92. Without silica, both were about twice as far off as predicting no change. Against internal photoemission, the conduction edges of insulators other than silica lay 0.5 eV too low on silicon, on average, and 0.5 eV too high on germanium. Barriers for holes were 0.7 eV too high on average, and Al₂O₃'s and HfO₂'s on silicon 0.9 to 2.3 eV too high. Nine of the alloy channels weren't compared, SiGe among them. The channel's gap, which the barrier for electrons subtracts, is unchecked, as are the density, the permittivity and the bonds.", "properties": {}}, "caveats": ["The potential feels no long-range field, and it sets where the ions near the interface end up, and so the interface's dipole. Melting eight pairs again in r²SCAN moved their mean barriers by up to 0.7 eV, and the standard errors leave that out.", "A stack has a gap if r²SCAN gives it over 0.3 eV at its one k-point. The others are averaged in, and the mean is unsound if they are the majority.", "By our own rule, a cell is partly crystallised if its cations' strongest Bragg peak is over half a perfect crystal's. Glassy ones have 0.15 to 0.4 of it, and some lie between.", "The hybrid's gaps of these glasses can miss those of real films by about 2 eV either way. Silica's is 9.9 eV against a measured 8.9 (Afanas'ev and Stesmans, 2000)."], "why_null": "On silicon, melts by this potential put the conduction edges of Al₂O₃, AlN and ZrO₂ 0.9 to 1.7 eV below those from internal photoemission, so such melts' barriers are left null where the cations are mostly Al or mostly Zr.", "against_photoemission": "This very pair wasn't compared. In the check's Al₂O₃ on Si, the insulator's conduction edge over the channel's valence edge is 1.37 eV below the median of 4 series of measurements (whose values span 0.6 eV), and the barrier for holes is 1.87 eV above the median of 6 series of measurements (whose values span 1.0 eV). In the check's AlN on Si, the insulator's conduction edge over the channel's valence edge is 1.70 eV below one group's measured value, and the barrier for holes is 0.53 eV below what follows from that group's gap of the insulator. Nitrogen moves the valence edge, and this design may miss by another amount.", "this_stack": {"electron_barrier_ev": null, "hole_barrier_ev": null, "r2scan_gap_at_one_k_point_ev": 1.089}, "mean_of_all_stacks": {"electron_barrier_ev": null, "hole_barrier_ev": null, "percent_with_a_gap": 70.0}, "partly_crystallised": false, "strongest_bragg_peak_of_the_cations": 0.268, "mean_atom_of_the_channel_faces": {"bonds_to_insulator_anions": 2.0, "bonds_to_insulator_cations": 0.312, "bonds_along_the_face": 0.0, "share_with_under_four_bonds": 0.0}, "largest_force_left_ev_angstrom": 0.158, "quench_ps": 13.8, "structure_from_learned_potential": {"lattice_angstrom": [[10.88, 0.0, 0.0], [0.0, 10.88, 0.0], [0.0, 0.0, 32.276]], "sites_fractional": [["Si", 0.0324, 0.0309, 0.4131], ["Si", 0.2403, 0.232, 0.4279], ["Si", 0.974, 0.4658, 0.4247], ["Si", 0.2541, 0.7679, 0.4194], ["Si", 0.4685, 0.9744, 0.4232], ["Si", 0.731, 0.2814, 0.4259], ["Si", 0.5302, 0.5316, 0.4302], ["Si", 0.7309, 0.746, 0.4234], ["Si", 0.126, 0.3707, 0.3828], ["Si", 0.3763, 0.1284, 0.3809], ["Si", 0.1315, 0.8826, 0.3729], ["Si", 0.3741, 0.6214, 0.3841], ["Si", 0.6196, 0.3941, 0.3789], ["Si", 0.8638, 0.1382, 0.3837], ["Si", 0.6226, 0.8817, 0.3806], ["Si", 0.8787, 0.6281, 0.3844], ["Si", 0.9978, 0.2503, 0.3387], ["Si", 0.2585, 0.0079, 0.3347], ["Si", 0.9993, 0.7497, 0.3378], ["Si", 0.25, 0.4989, 0.3398], ["Si", 0.5016, 0.2547, 0.3388], ["Si", 0.7508, 0.0053, 0.339], ["Si", 0.4986, 0.7479, 0.3392], ["Si", 0.7548, 0.5076, 0.3379], ["Si", 0.125, 0.125, 0.2949], ["Si", 0.375, 0.375, 0.2949], ["Si", 0.125, 0.625, 0.2949], ["Si", 0.375, 0.875, 0.2949], ["Si", 0.625, 0.125, 0.2949], ["Si", 0.875, 0.375, 0.2949], ["Si", 0.625, 0.625, 0.2949], ["Si", 0.875, 0.875, 0.2949], ["Si", 0.0, 0.0, 0.2528], ["Si", 0.25, 0.25, 0.2528], ["Si", 0.0, 0.5, 0.2528], ["Si", 0.25, 0.75, 0.2528], ["Si", 0.5, 0.0, 0.2528], ["Si", 0.75, 0.25, 0.2528], ["Si", 0.5, 0.5, 0.2528], ["Si", 0.75, 0.75, 0.2528], ["Si", 0.125, 0.375, 0.2107], ["Si", 0.375, 0.125, 0.2107], ["Si", 0.125, 0.875, 0.2107], ["Si", 0.375, 0.625, 0.2107], ["Si", 0.625, 0.375, 0.2107], ["Si", 0.875, 0.125, 0.2107], ["Si", 0.625, 0.875, 0.2107], ["Si", 0.875, 0.625, 0.2107], ["Si", 0.0, 0.25, 0.1685], ["Si", 0.25, 0.0, 0.1685], ["Si", 0.0, 0.75, 0.1685], ["Si", 0.25, 0.5, 0.1685], ["Si", 0.5, 0.25, 0.1685], ["Si", 0.75, 0.0, 0.1685], ["Si", 0.5, 0.75, 0.1685], ["Si", 0.75, 0.5, 0.1685], ["Si", 0.125, 0.125, 0.1264], ["Si", 0.375, 0.375, 0.1264], ["Si", 0.125, 0.625, 0.1264], ["Si", 0.375, 0.875, 0.1264], ["Si", 0.625, 0.125, 0.1264], ["Si", 0.875, 0.375, 0.1264], ["Si", 0.625, 0.625, 0.1264], ["Si", 0.875, 0.875, 0.1264], ["Si", 0.0032, 0.9965, 0.0837], ["Si", 0.2555, 0.2435, 0.0831], ["Si", 0.002, 0.4962, 0.083], ["Si", 0.255, 0.7482, 0.084], ["Si", 0.497, 0.9971, 0.0819], ["Si", 0.752, 0.2507, 0.0857], ["Si", 0.4986, 0.5003, 0.085], ["Si", 0.754, 0.75, 0.083], ["Si", 0.1288, 0.3662, 0.0418], ["Si", 0.3681, 0.1146, 0.0365], ["Si", 0.1339, 0.8731, 0.0417], ["Si", 0.3784, 0.6233, 0.0409], ["Si", 0.6231, 0.3726, 0.0452], ["Si", 0.8769, 0.1268, 0.0445], ["Si", 0.6315, 0.8774, 0.0404], ["Si", 0.8824, 0.6267, 0.0398], ["Si", 0.0145, 0.2258, 0.9991], ["Si", 0.2217, 0.0011, 0.989], ["Si", 0.0326, 0.7355, 0.998], ["Si", 0.2362, 0.5099, 0.0005], ["Si", 0.5239, 0.2275, 0.0027], ["Si", 0.7404, 0.0283, 0.9999], ["Si", 0.5219, 0.7338, 0.9998], ["Si", 0.7337, 0.5109, 0.0039], ["O", 0.8788, 0.3899, 0.8767], ["Al", 0.6028, 0.6351, 0.59], ["Al", 0.0266, 0.1356, 0.7066], ["O", 0.3404, 0.2547, 0.701], ["Al", 0.1517, 0.9938, 0.6494], ["Al", 0.3771, 0.2639, 0.6486], ["N", 0.9967, 0.8076, 0.6174], ["O", 0.8995, 0.0642, 0.5724], ["O", 0.7964, 0.2287, 0.8094], ["Al", 0.7802, 0.412, 0.6092], ["O", 0.1264, 0.1327, 0.4336], ["O", 0.7712, 0.8516, 0.5685], ["N", 0.1825, 0.7184, 0.463], ["N", 0.3993, 0.5947, 0.8425], ["Al", 0.9866, 0.4819, 0.8491], ["Al", 0.6475, 0.1274, 0.6371], ["N", 0.0339, 0.1393, 0.6489], ["O", 0.009, 0.4183, 0.8003], ["N", 0.3105, 0.2488, 0.4775], ["Al", 0.484, 0.5614, 0.7186], ["Al", 0.2567, 0.0831, 0.8078], ["Al", 0.4511, 0.6911, 0.8007], ["Al", 0.8067, 0.1565, 0.5393], ["Al", 0.6365, 0.663, 0.9315], ["N", 0.4309, 0.3229, 0.8738], ["O", 0.888, 0.6609, 0.6854], ["O", 0.7772, 0.2407, 0.6173], ["O", 0.7748, 0.4572, 0.9594], ["O", 0.0586, 0.5505, 0.7338], ["Al", 0.8654, 0.9425, 0.7691], ["O", 0.1379, 0.0205, 0.5881], ["Al", 0.8862, 0.1147, 0.6246], ["N", 0.6365, 0.1368, 0.9841], ["Al", 0.6727, 0.1033, 0.9287], ["Al", 0.3863, 0.3085, 0.7491], ["Al", 0.0138, 0.7012, 0.7185], ["N", 0.9242, 0.5095, 0.608], ["Al", 0.1568, 0.7627, 0.6083], ["N", 0.6266, 0.7359, 0.8123], ["O", 0.9968, 0.9371, 0.45], ["Al", 0.5066, 0.4703, 0.8594], ["O", 0.5236, 0.0431, 0.9115], ["O", 0.7675, 0.8051, 0.4701], ["N", 0.6467, 0.6183, 0.7305], ["N", 0.3589, 0.1325, 0.7662], ["Al", 0.0864, 0.4666, 0.5987], ["N", 0.148, 0.0169, 0.7122], ["Al", 0.2768, 0.341, 0.5353], ["Al", 0.2943, 0.638, 0.5598], ["Al", 0.4033, 0.9726, 0.6443], ["O", 0.9865, 0.5648, 0.9188], ["O", 0.3612, 0.8699, 0.4298], ["O", 0.6367, 0.6246, 0.987], ["O", 0.1383, 0.9714, 0.8043], ["N", 0.6434, 0.4693, 0.5769], ["O", 0.6546, 0.1763, 0.6928], ["O", 0.13, 0.6198, 0.9845], ["Al", 0.159, 0.8236, 0.9144], ["O", 0.7115, 0.449, 0.6628], ["Al", 0.9621, 0.9804, 0.9457], ["Al", 0.4677, 0.997, 0.7642], ["O", 0.7172, 0.9025, 0.7402], ["O", 0.3838, 0.6191, 0.7576], ["O", 0.4529, 0.833, 0.8755], ["Al", 0.4318, 0.9142, 0.9245], ["Al", 0.4866, 0.315, 0.4882], ["Al", 0.2142, 0.5946, 0.7559], ["N", 0.5315, 0.399, 0.7374], ["N", 0.4163, 0.9489, 0.7064], ["N", 0.031, 0.4792, 0.4743], ["N", 0.4906, 0.0223, 0.4726], ["Al", 0.8876, 0.4274, 0.4993], ["Al", 0.1315, 0.323, 0.7828], ["O", 0.5332, 0.5612, 0.9061], ["N", 0.7621, 0.6922, 0.8975], ["N", 0.578, 0.0378, 0.8164], ["Al", 0.8665, 0.2275, 0.7608], ["N", 0.6302, 0.2439, 0.4636], ["O", 0.4287, 0.8547, 0.7916], ["N", 0.0856, 0.0873, 0.9765], ["O", 0.1548, 0.6493, 0.8059], ["Al", 0.8778, 0.9224, 0.4833], ["Al", 0.1542, 0.5522, 0.9245], ["O", 0.2609, 0.412, 0.767], ["N", 0.4086, 0.4187, 0.6345], ["O", 0.8482, 0.3793, 0.4436], ["N", 0.2949, 0.1138, 0.6413], ["Al", 0.2875, 0.2449, 0.8624], ["O", 0.5268, 0.226, 0.6182], ["Al", 0.7483, 0.3254, 0.8514], ["Al", 0.318, 0.7973, 0.693], ["Al", 0.7875, 0.7341, 0.5241], ["Al", 0.0893, 0.18, 0.9262], ["Al", 0.247, 0.9513, 0.5555], ["O", 0.0268, 0.0519, 0.8968], ["N", 0.793, 0.3812, 0.7428], ["Al", 0.1213, 0.8299, 0.5014], ["N", 0.0096, 0.8118, 0.9502], ["O", 0.8542, 0.3058, 0.5313], ["N", 0.2163, 0.7857, 0.5526], ["Al", 0.3588, 0.3419, 0.9295], ["O", 0.7944, 0.0565, 0.4927], ["N", 0.1986, 0.5936, 0.6093], ["O", 0.1764, 0.2248, 0.823], ["Al", 0.7347, 0.632, 0.8452], ["N", 0.0329, 0.8074, 0.8679], ["Al", 0.4986, 0.1261, 0.5713], ["Al", 0.958, 0.4302, 0.7454], ["N", 0.268, 0.462, 0.9523], ["N", 0.1597, 0.3234, 0.5778], ["Al", 0.9032, 0.4208, 0.931], ["Al", 0.7291, 0.6098, 0.6792], ["N", 0.0284, 0.2724, 0.7413], ["Al", 0.8973, 0.6738, 0.6273], ["N", 0.185, 0.7491, 0.7255], ["N", 0.5225, 0.4786, 0.4799], ["Al", 0.7365, 0.0887, 0.8324], ["N", 0.243, 0.6832, 0.9018], ["Al", 0.3401, 0.0742, 0.4936], ["Al", 0.638, 0.5294, 0.5194], ["N", 0.5466, 0.9911, 0.6144], ["Al", 0.1633, 0.5685, 0.4831], ["Al", 0.011, 0.7315, 0.8156], ["Al", 0.3521, 0.5698, 0.6337], ["Al", 0.5111, 0.1408, 0.8645], ["Al", 0.126, 0.8946, 0.7517], ["Al", 0.2357, 0.6018, 0.8506], ["N", 0.7996, 0.002, 0.9508], ["N", 0.9571, 0.8265, 0.5217], ["N", 0.2692, 0.9316, 0.9433], ["O", 0.6313, 0.6857, 0.5382], ["N", 0.9714, 0.8081, 0.7637], ["Al", 0.3045, 0.0915, 0.7103], ["O", 0.4666, 0.2974, 0.9637], ["O", 0.2076, 0.9762, 0.5015], ["O", 0.9002, 0.6154, 0.83], ["Al", 0.6635, 0.4637, 0.7703], ["N", 0.6828, 0.1883, 0.8784], ["O", 0.6419, 0.1285, 0.544], ["O", 0.2603, 0.514, 0.5233], ["Al", 0.0065, 0.9661, 0.8485], ["O", 0.4356, 0.6387, 0.5897], ["O", 0.2312, 0.2387, 0.9126], ["N", 0.878, 0.0789, 0.7337], ["O", 0.142, 0.4785, 0.8692], ["N", 0.2659, 0.8588, 0.6418], ["Al", 0.6884, 0.8824, 0.616], ["N", 0.9871, 0.2917, 0.9514], ["O", 0.3481, 0.0945, 0.8531], ["O", 0.6256, 0.6471, 0.4352], ["Al", 0.1511, 0.1792, 0.6066], ["Al", 0.9322, 0.8967, 0.5732], ["O", 0.799, 0.5617, 0.5087], ["N", 0.6627, 0.4686, 0.8298], ["Al", 0.6324, 0.0946, 0.4885], ["Al", 0.7474, 0.0313, 0.7026], ["N", 0.7725, 0.0044, 0.6478], ["O", 0.3714, 0.0524, 0.5486], ["N", 0.4409, 0.2975, 0.5451], ["Al", 0.545, 0.8807, 0.8333], ["N", 0.4997, 0.7699, 0.9485], ["Al", 0.415, 0.6813, 0.8978], ["Al", 0.6694, 0.3398, 0.7026], ["N", 0.8601, 0.9817, 0.8233], ["Al", 0.6723, 0.7584, 0.7585], ["Al", 0.9243, 0.7225, 0.9065], ["O", 0.4014, 0.6498, 0.6798], ["Al", 0.5075, 0.3774, 0.5905], ["N", 0.7018, 0.7062, 0.6318]]}, "structure_after_r2scan": {"lattice_angstrom": [[10.88, 0.0, 0.0], [0.0, 10.88, 0.0], [0.0, 0.0, 32.276]], "sites_fractional": [["Si", 0.0322, 0.0246, 0.4131], ["Si", 0.2385, 0.2273, 0.4265], ["Si", 0.9742, 0.4617, 0.4234], ["Si", 0.2534, 0.764, 0.4176], ["Si", 0.4677, 0.9694, 0.4216], ["Si", 0.7335, 0.2745, 0.4241], ["Si", 0.5289, 0.5248, 0.4286], ["Si", 0.7291, 0.7385, 0.4214], ["Si", 0.1259, 0.3681, 0.3821], ["Si", 0.3761, 0.125, 0.3804], ["Si", 0.13, 0.8795, 0.3724], ["Si", 0.373, 0.6171, 0.3836], ["Si", 0.6202, 0.3889, 0.3782], ["Si", 0.864, 0.132, 0.3839], ["Si", 0.6229, 0.8785, 0.3799], ["Si", 0.8787, 0.6241, 0.3839], ["Si", 0.9966, 0.2468, 0.3385], ["Si", 0.2568, 0.0059, 0.3344], ["Si", 0.9979, 0.7478, 0.3373], ["Si", 0.2491, 0.4974, 0.3389], ["Si", 0.5004, 0.2522, 0.338], ["Si", 0.7505, 0.0029, 0.3384], ["Si", 0.4977, 0.7456, 0.3387], ["Si", 0.7535, 0.5054, 0.3372], ["Si", 0.125, 0.125, 0.2949], ["Si", 0.375, 0.375, 0.2949], ["Si", 0.125, 0.625, 0.2949], ["Si", 0.375, 0.875, 0.2949], ["Si", 0.625, 0.125, 0.2949], ["Si", 0.875, 0.375, 0.2949], ["Si", 0.625, 0.625, 0.2949], ["Si", 0.875, 0.875, 0.2949], ["Si", 0.0, 0.0, 0.2528], ["Si", 0.25, 0.25, 0.2528], ["Si", 0.0, 0.5, 0.2528], ["Si", 0.25, 0.75, 0.2528], ["Si", 0.5, 0.0, 0.2528], ["Si", 0.75, 0.25, 0.2528], ["Si", 0.5, 0.5, 0.2528], ["Si", 0.75, 0.75, 0.2528], ["Si", 0.125, 0.375, 0.2107], ["Si", 0.375, 0.125, 0.2107], ["Si", 0.125, 0.875, 0.2107], ["Si", 0.375, 0.625, 0.2107], ["Si", 0.625, 0.375, 0.2107], ["Si", 0.875, 0.125, 0.2107], ["Si", 0.625, 0.875, 0.2107], ["Si", 0.875, 0.625, 0.2107], ["Si", 0.0, 0.25, 0.1685], ["Si", 0.25, 0.0, 0.1685], ["Si", 0.0, 0.75, 0.1685], ["Si", 0.25, 0.5, 0.1685], ["Si", 0.5, 0.25, 0.1685], ["Si", 0.75, 0.0, 0.1685], ["Si", 0.5, 0.75, 0.1685], ["Si", 0.75, 0.5, 0.1685], ["Si", 0.125, 0.125, 0.1264], ["Si", 0.375, 0.375, 0.1264], ["Si", 0.125, 0.625, 0.1264], ["Si", 0.375, 0.875, 0.1264], ["Si", 0.625, 0.125, 0.1264], ["Si", 0.875, 0.375, 0.1264], ["Si", 0.625, 0.625, 0.1264], ["Si", 0.875, 0.875, 0.1264], ["Si", 0.0009, 0.9992, 0.0836], ["Si", 0.2529, 0.2455, 0.0829], ["Si", 0.0001, 0.4979, 0.0829], ["Si", 0.2528, 0.7498, 0.0839], ["Si", 0.4952, 0.9987, 0.082], ["Si", 0.7493, 0.2527, 0.0854], ["Si", 0.4973, 0.5013, 0.0848], ["Si", 0.7516, 0.7514, 0.0828], ["Si", 0.1251, 0.3678, 0.0412], ["Si", 0.3648, 0.1158, 0.0363], ["Si", 0.1312, 0.8755, 0.0413], ["Si", 0.375, 0.6238, 0.0405], ["Si", 0.619, 0.3732, 0.0441], ["Si", 0.8728, 0.1281, 0.0436], ["Si", 0.6282, 0.8789, 0.0398], ["Si", 0.8789, 0.6276, 0.0392], ["Si", 0.0092, 0.2288, 0.9986], ["Si", 0.2176, 0.0027, 0.9885], ["Si", 0.0288, 0.7376, 0.9981], ["Si", 0.2325, 0.5114, 0.9999], ["Si", 0.5179, 0.2291, 0.0017], ["Si", 0.7349, 0.0298, 0.999], ["Si", 0.5177, 0.735, 0.9996], ["Si", 0.7293, 0.5124, 0.0033], ["O", 0.8703, 0.392, 0.8754], ["Al", 0.6022, 0.6258, 0.5881], ["Al", 0.0231, 0.1314, 0.7052], ["O", 0.335, 0.2517, 0.6992], ["Al", 0.1513, 0.9872, 0.6483], ["Al", 0.376, 0.257, 0.6469], ["N", 0.9945, 0.797, 0.6159], ["O", 0.8978, 0.0529, 0.5712], ["O", 0.7869, 0.2286, 0.8078], ["Al", 0.7792, 0.4035, 0.6079], ["O", 0.1255, 0.1278, 0.433], ["O", 0.7695, 0.8407, 0.5674], ["N", 0.1828, 0.7115, 0.4614], ["N", 0.3898, 0.5939, 0.8422], ["Al", 0.9772, 0.4803, 0.8464], ["Al", 0.6459, 0.1202, 0.6355], ["N", 0.0326, 0.1316, 0.6473], ["O", 0.0021, 0.415, 0.798], ["N", 0.3099, 0.2423, 0.4764], ["Al", 0.4791, 0.5572, 0.7182], ["Al", 0.2516, 0.0813, 0.8064], ["Al", 0.4428, 0.69, 0.8006], ["Al", 0.8077, 0.1455, 0.5371], ["Al", 0.6303, 0.6634, 0.9308], ["N", 0.424, 0.322, 0.8725], ["O", 0.8842, 0.6542, 0.6845], ["O", 0.7759, 0.2324, 0.6164], ["O", 0.7662, 0.4598, 0.958], ["O", 0.0554, 0.5468, 0.7319], ["Al", 0.8611, 0.9414, 0.7682], ["O", 0.1398, 0.0126, 0.5871], ["Al", 0.8846, 0.1064, 0.623], ["N", 0.6296, 0.1366, 0.9832], ["Al", 0.666, 0.1038, 0.9281], ["Al", 0.3808, 0.3044, 0.7474], ["Al", 0.0098, 0.6982, 0.7175], ["N", 0.9242, 0.4996, 0.6076], ["Al", 0.1554, 0.7548, 0.6069], ["N", 0.6183, 0.7347, 0.8111], ["O", 0.0031, 0.9293, 0.4508], ["Al", 0.498, 0.4706, 0.8589], ["O", 0.5184, 0.0411, 0.9101], ["O", 0.7677, 0.7954, 0.4683], ["N", 0.6417, 0.6152, 0.7294], ["N", 0.3537, 0.1292, 0.7642], ["Al", 0.0863, 0.4576, 0.5972], ["N", 0.1442, 0.0123, 0.7109], ["Al", 0.278, 0.3316, 0.5332], ["Al", 0.2935, 0.6306, 0.5581], ["Al", 0.4022, 0.9656, 0.6432], ["O", 0.978, 0.5675, 0.9195], ["O", 0.3609, 0.8651, 0.4282], ["O", 0.6327, 0.6272, 0.9864], ["O", 0.1333, 0.9696, 0.8032], ["N", 0.644, 0.4602, 0.5751], ["O", 0.6515, 0.1705, 0.6915], ["O", 0.1266, 0.6227, 0.9839], ["Al", 0.152, 0.8251, 0.9143], ["O", 0.7081, 0.4426, 0.6615], ["Al", 0.9564, 0.9826, 0.9465], ["Al", 0.461, 0.9938, 0.7631], ["O", 0.7133, 0.8992, 0.739], ["O", 0.3792, 0.6173, 0.7568], ["O", 0.4451, 0.8321, 0.8746], ["Al", 0.4255, 0.914, 0.9242], ["Al", 0.4884, 0.3065, 0.486], ["Al", 0.209, 0.5926, 0.7551], ["N", 0.5267, 0.3943, 0.736], ["N", 0.4126, 0.9436, 0.7055], ["N", 0.033, 0.4712, 0.473], ["N", 0.4902, 0.0159, 0.4713], ["Al", 0.8899, 0.4174, 0.4977], ["Al", 0.1257, 0.3214, 0.7806], ["O", 0.5275, 0.5627, 0.9047], ["N", 0.7549, 0.6941, 0.8962], ["N", 0.5714, 0.0364, 0.8148], ["Al", 0.862, 0.2256, 0.7599], ["N", 0.6337, 0.2351, 0.4622], ["O", 0.4207, 0.8532, 0.7908], ["N", 0.0814, 0.0901, 0.9758], ["O", 0.1475, 0.6483, 0.8048], ["Al", 0.8782, 0.9113, 0.4816], ["Al", 0.1454, 0.5547, 0.9247], ["O", 0.2554, 0.4094, 0.7643], ["N", 0.4092, 0.4112, 0.6326], ["O", 0.8492, 0.3735, 0.442], ["N", 0.2942, 0.1063, 0.6407], ["Al", 0.2809, 0.2441, 0.8609], ["O", 0.5246, 0.2172, 0.6166], ["Al", 0.7401, 0.3251, 0.8505], ["Al", 0.3143, 0.7916, 0.6923], ["Al", 0.7875, 0.7237, 0.5222], ["Al", 0.0817, 0.1814, 0.9256], ["Al", 0.2464, 0.9428, 0.5537], ["O", 0.0205, 0.0528, 0.896], ["N", 0.7882, 0.3783, 0.741], ["Al", 0.1192, 0.8242, 0.4988], ["N", 0.0037, 0.8137, 0.9499], ["O", 0.8569, 0.2946, 0.5295], ["N", 0.2146, 0.7778, 0.5512], ["Al", 0.3496, 0.3411, 0.9287], ["O", 0.7956, 0.0457, 0.491], ["N", 0.1983, 0.5854, 0.6075], ["O", 0.1721, 0.2238, 0.8206], ["Al", 0.7264, 0.6317, 0.8445], ["N", 0.0242, 0.8064, 0.8668], ["Al", 0.4991, 0.1177, 0.5693], ["Al", 0.9529, 0.4273, 0.7429], ["N", 0.2607, 0.4627, 0.9511], ["N", 0.1619, 0.3148, 0.5766], ["Al", 0.8957, 0.4227, 0.9301], ["Al", 0.7248, 0.6033, 0.6782], ["N", 0.0231, 0.27, 0.739], ["Al", 0.8954, 0.6635, 0.6262], ["N", 0.1804, 0.7463, 0.7246], ["N", 0.5228, 0.4705, 0.4784], ["Al", 0.7291, 0.0883, 0.8314], ["N", 0.2347, 0.6843, 0.9011], ["Al", 0.3401, 0.0672, 0.4921], ["Al", 0.6391, 0.5196, 0.5174], ["N", 0.5459, 0.9833, 0.6133], ["Al", 0.1655, 0.5608, 0.4811], ["Al", 0.0034, 0.7309, 0.8146], ["Al", 0.3513, 0.5619, 0.6321], ["Al", 0.5044, 0.1402, 0.8639], ["Al", 0.1216, 0.8914, 0.7509], ["Al", 0.2261, 0.6033, 0.8504], ["N", 0.7936, 0.0035, 0.9496], ["N", 0.9555, 0.8146, 0.5204], ["N", 0.2626, 0.9339, 0.942], ["O", 0.6314, 0.6757, 0.5363], ["N", 0.9663, 0.8066, 0.7623], ["Al", 0.3008, 0.0874, 0.7081], ["O", 0.459, 0.2943, 0.9619], ["O", 0.2078, 0.9689, 0.5001], ["O", 0.891, 0.6141, 0.8272], ["Al", 0.6586, 0.4607, 0.769], ["N", 0.6749, 0.1881, 0.8771], ["O", 0.643, 0.1182, 0.5424], ["O", 0.2602, 0.5061, 0.5221], ["Al", 0.9992, 0.966, 0.8486], ["O", 0.4349, 0.6311, 0.5881], ["O", 0.2226, 0.2397, 0.9107], ["N", 0.8744, 0.0768, 0.7324], ["O", 0.1293, 0.4822, 0.8681], ["N", 0.2638, 0.8518, 0.6409], ["Al", 0.6865, 0.874, 0.6147], ["N", 0.9803, 0.2939, 0.9505], ["O", 0.3427, 0.0947, 0.8514], ["O", 0.6241, 0.6405, 0.4338], ["Al", 0.1507, 0.1709, 0.6052], ["Al", 0.9298, 0.8851, 0.5716], ["O", 0.8005, 0.5519, 0.5074], ["N", 0.6538, 0.4677, 0.8284], ["Al", 0.6337, 0.0849, 0.4865], ["Al", 0.7447, 0.027, 0.7014], ["N", 0.7701, 0.9973, 0.6467], ["O", 0.3711, 0.0437, 0.5475], ["N", 0.4427, 0.2876, 0.5433], ["Al", 0.5371, 0.88, 0.8327], ["N", 0.4929, 0.7696, 0.9479], ["Al", 0.407, 0.6813, 0.8979], ["Al", 0.6646, 0.3348, 0.7013], ["N", 0.8551, 0.9839, 0.8219], ["Al", 0.664, 0.7568, 0.7573], ["Al", 0.9166, 0.7242, 0.9068], ["O", 0.3965, 0.6422, 0.6788], ["Al", 0.5078, 0.3685, 0.5885], ["N", 0.6996, 0.6976, 0.6303]]}, "definitions": "The barrier for holes is the channel's valence edge less the insulator's, and that for electrons is the insulator's conduction edge less the channel's. By our own rule, the glass's valence edge passes over one filled level for every 20 anions, which in oxides usually puts it 0.2 to 0.7 eV under the highest, and with nitrogen can put it further. Its conduction edge passes over up to as many empty levels that are spread over fewer than ten atoms.", "run_times": ["r²SCAN and HSE06 on the channel's crystal in our DFT code (8 atoms): 26 s on 16 vCPUs (Intel Xeon).", "melt, quench and vibrations of the glass with PET-MAD, 6 runs (132 atoms): 2,852 to 2,933 s each on 4 vCPUs (AMD EPYC).", "r²SCAN relaxation of the glass in our DFT code, 6 runs (132 atoms): 133 to 817 s each on 16 vCPUs (AMD EPYC, Intel Xeon).", "levels of the glass in our DFT code, once with HSE06 and twice with dielectric-dependent PBE0, 6 runs (132 atoms): 118 to 254 s each on 16 vCPUs (AMD EPYC, Intel Xeon).", "melt and quench of the insulator on the channel with PET-MAD, 10 runs (257 atoms): 627 to 2,092 s each on 16 vCPUs (AMD EPYC, Intel Xeon).", "r²SCAN relaxation of the stack in our DFT code, 10 runs (257 atoms): 96 to 181 s each on 16 vCPUs (AMD EPYC, Intel Xeon)."]}